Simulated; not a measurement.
{"formula": "Zn(NO3)2·2H2O", "space_group": "P2_1/c", "property": "Seebeck coefficient against doping and temperature", "of": {"carriers": "electrons"}, "method": {"name": "Boltzmann equation at a constant relaxation time, on HSE06's bands with spin–orbit coupling, as our own script fitted them to its levels and r²SCAN's", "program": "The DFT code and BoltzTraP2 26.3.1", "known_error": "In our only tests with gaps over 1 eV in r²SCAN, on three oxides and TiCoSb, whose gaps reach 2.2 eV, it fell short of all 14 measured coefficients, typically by a third. Our checks add no k-points between the lines that a note describes, so a value can occasionally be off by several times what they show, above all where many bands cross near an edge, as in a supercell."}, "notes": ["Each mass is that of one parabolic band with as many electrons and the same conductivity or Seebeck coefficient.", "The values without an axis are for grains of all orientations side by side. In so low a symmetry the axes are the conductivity's principal ones, which are found anew at each doping and temperature.", "While one sign of carrier conducts, the coefficient depends on how the relaxation time changes with energy, and not on its length. The second set of values has scattering in proportion to the density of states, which in doped crystals missed measurements by more, nearly always falling short, and sometimes had the wrong sign.", "Doping only moves the Fermi level in the static crystal's bands, which is crude at 10²¹ per cm³. Phonon drag and polarons are left out, and whether the crystal can be so doped or so heated isn't calculated.", "The remaining notes are on the crystal's structure and ground state.", "The gap in r²SCAN+rVV10 is typically 20 to 30% too narrow, by our tests."], "caution": "Some of these results are doubtful; see the notes after them.", "values": {"net_doping_per_cm3": [1e+18, 1e+19, 1e+20, 1e+21], "seebeck_coefficient_microvolt_per_K": {"300 K": [-757, -558, -360, -164], "600 K": [-802, -603, -405, -204], "900 K": [-821, -623, -424, -223]}, "seebeck_coefficient_with_scattering_by_density_of_states_microvolt_per_K": {"300 K": [-736, -538, -342, -157], "600 K": [-792, -594, -395, -196], "900 K": [-812, -613, -415, -213]}, "seebeck_coefficient_by_axis_microvolt_per_K": {"best conducting": {"300 K": [-763, -565, -366, -168], "600 K": [-804, -606, -407, -206], "900 K": [-820, -622, -423, -222]}, "second": {"300 K": [-747, -549, -351, -158], "600 K": [-799, -600, -402, -202], "900 K": [-822, -623, -425, -224]}, "third": {"300 K": [-744, -546, -348, -154], "600 K": [-796, -598, -399, -200], "900 K": [-823, -625, -426, -226]}}, "conductivity_over_relaxation_time_1e18_per_ohm_m_s": {"300 K": [0.0053, 0.052, 0.52, 4.9], "600 K": [0.0041, 0.041, 0.41, 3.8], "900 K": [0.0031, 0.031, 0.31, 2.9]}, "conductivity_over_relaxation_time_by_axis_1e18_per_ohm_m_s": {"best conducting": {"300 K": [0.0098, 0.098, 0.97, 9.3], "600 K": [0.0079, 0.079, 0.78, 7.5], "900 K": [0.006, 0.06, 0.6, 5.7]}, "second": {"300 K": [0.0032, 0.032, 0.32, 2.9], "600 K": [0.0024, 0.024, 0.24, 2.2], "900 K": [0.0018, 0.018, 0.18, 1.7]}, "third": {"300 K": [0.0027, 0.027, 0.27, 2.4], "600 K": [0.002, 0.02, 0.2, 1.8], "900 K": [0.0015, 0.015, 0.15, 1.4]}}, "fermi_level_above_the_conduction_band_bottom_eV": {"300 K": [-0.17, -0.11, -0.05, 0.02], "600 K": [-0.39, -0.27, -0.15, -0.02], "900 K": [-0.62, -0.45, -0.27, -0.08]}, "conductivity_mass_in_electron_masses": {"300 K": [5.4, 5.4, 5.4, 5.8], "600 K": [6.9, 6.9, 6.9, 7.3], "900 K": [9.1, 9.1, 9.1, 9.7]}, "seebeck_mass_in_electron_masses": {"300 K": [7.7, 7.7, 7.6, 7.0], "600 K": [5.4, 5.4, 5.4, 5.0], "900 K": [4.2, 4.2, 4.2, 3.9]}, "highest_power_factor_over_relaxation_time_1e10_W_per_m_K2_s": {"300 K": 13, "600 K": 16, "900 K": 14}, "doping_at_that_power_factor_per_cm3": {"300 K": 8e+20, "600 K": 1e+21, "900 K": 1e+21}, "seebeck_coefficient_at_that_power_factor_microvolt_per_K": {"300 K": -180, "600 K": -204, "900 K": -223}, "gap_of_these_bands_eV": 5.42}, "structure": {"cell": {"a": 5.576, "b": 5.899, "c": 8.421, "beta": 89.32}, "sites": [["Zn", "2a", 0, 0, 0], ["N", "4e", 0.2541, 0.148, 0.6979], ["H", "4e", 0.2056, 0.6665, 0.892], ["H", "4e", 0.4118, 0.7197, 0.4837], ["O", "4e", 0.0486, 0.1111, 0.7577], ["O", "4e", 0.2406, 0.7552, 0.4908], ["O", "4e", 0.266, 0.2364, 0.07], ["O", "4e", 0.4365, 0.0764, 0.7584]], "relaxed_in": "r²SCAN+rVV10", "starting_structure": "a measured one from the Crystallography Open Database"}, "ground_state": {"method": "r²SCAN+rVV10", "program": "dft", "energy_above_hull_meV_per_atom": 0, "magnetic_order": "none"}, "notes_on_the_results": {"notes": ["The electrons are so heavy that they may hop rather than move in bands, which the calculation assumes.", "The bands are r²SCAN's, corrected by a fit to HSE06's own levels at 38 k-points. Near the edges the fit misses a point that is left out of it by about 3 meV, on average.", "The bands have a gap of 5.42 eV, against a gap of 3.88 eV in r²SCAN with spin–orbit coupling.", "Within 0.3 eV of their bottom, the conduction bands have minima at the zone-boundary point k = (0, 0.5, 0.5) (one valley, shared by 2 bands), at a point near k = (0, 0.23, 0) (2 valleys, 0.25 eV higher) and at the zone-boundary point k = (0.5, 0.5, 0) (one valley, 0.28 eV higher). Here k is in the reciprocal axes of the conventional cell. Valleys with a barrier of under 15 meV between them count as one. Where two bands cross, the interpolation can make the crossing look like a valley.", "The sums count the calculated bands' states within 1.2 eV of the band edges, with BoltzTraP2's limit on the Fermi function's argument (fd._FD_XMAX) set to 60. For the second set, our script finds the mean squared velocity at each energy in bins of 0.005 meV, on up to eight randomly shifted k-meshes.", "BoltzTraP2 interpolated the bands from 466 k-points that symmetry leaves distinct, and misses further points near the edges by about 1 meV. The crystal's lattice planes lie up to 8.4 Å apart, so each k-point near a band edge was put on a line of 12 across the zone, at right angles to those planes. As a check, the sums were repeated with lines of half as many, and with a Fourier series that is smoother from one line to the next, each time with other random shifts. That changes the given tables of Seebeck coefficients and conductivities by 2% or less, with a coefficient's size taken as at least 86 μV/K and at most 500.", "The highest power factor is sought among the dopings of 10¹⁷ to 10²¹ per cm³ that give the coefficient the carriers' own sign, and leave the Fermi level within 0.5 eV of the gap. At 600 and 900 K it is still rising at one of those limits.", "The remaining notes are on the crystal's structure and ground state.", "Its volume ends 6% smaller than in the measured structure from which it began. The calculation leaves out thermal and zero-point expansion."]}, "run_times": {"this_property": ["r²SCAN single point (30 atoms, 36 k-points): 12 s on 4 vCPUs (Intel Xeon 6975P-C).", "r²SCAN single point (30 atoms, 150 k-points): 6 s on 16 vCPUs (AMD EPYC).", "r²SCAN single point with band energies (30 atoms, 36 k-points, bands at 97 k-points): 7 s on 16 vCPUs (AMD EPYC).", "r²SCAN single point with band energies (30 atoms, 36 k-points, bands at 19 k-points): 10 s on 4 vCPUs (AMD EPYC 9R45).", "r²SCAN+SOC single point with band energies, 4 runs (30 atoms, 36 k-points): from 12 s (bands at 8 k-points) to 48 s (bands at 101 k-points) on 16 vCPUs (AMD EPYC), summing to 1.9 min.", "Gaussian-process model of a hybrid's correction to the bands, 3 runs: 1 to 2 s each on 4 vCPUs (AMD EPYC), summing to 4 s.", "HSE06+SOC single point with band energies, 3 runs (30 atoms, 18 k-points, light settings): from 1.7 min to 1.9 min (both of those: bands at 9 k-points) on 16 vCPUs (AMD EPYC), summing to 5.6 min.", "r²SCAN+SOC single point with band energies, 4 runs (30 atoms, 36 k-points): from 34 s (bands at 80 k-points) to 1.7 min (bands at 81 k-points) on 16 vCPUs (Intel Xeon), summing to 3.5 min.", "BoltzTraP2, band interpolation and Boltzmann transport, 3 runs (30 atoms, 13 bands): from 34 s (238 irreducible k-points) to 46 s (466 irreducible k-points) on 4 vCPUs (AMD EPYC), summing to 1.9 min.", "BoltzTraP2, band interpolation and search for valleys (30 atoms, 13 bands, 150 irreducible k-points): 6 s on 4 vCPUs (AMD EPYC).", "Together these used 3.2 vCPU-hours."]}}